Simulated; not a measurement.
{"formula": "LiPdGaF6", "space_group": "P-31c", "property": "effective masses", "method": {"name": "r²SCAN without spin–orbit coupling or phonons, as the bare bands' conductivity masses, averaged over each edge's carriers at 300 K", "program": "The DFT code and BoltzTraP2 26.3.1", "known_error": "We have no test on magnets or on bands as narrow as its electrons' and holes', whose masses depend strongly on the functional, and whose real carriers often hop as small polarons."}, "notes": ["A carrier's mass is the harmonic mean over directions.", "The distance to the next band is the least at one k-point, among the states within 0.1 eV of the edge.", "The moments are held in their order, which a real crystal may have lost at 300 K. Another order, even of nearly the same energy, can halve or double a heavy mass.", "Values are capped at 50 mₑ. A heavier mass is only rough, and the interpolation's noise can make it far too light.", "The remaining notes are on the crystal's structure and ground state.", "r²SCAN can choose the wrong magnetic order, or give one to a crystal that really has none."], "caution": "Some of these results are doubtful; see the notes after them.", "values": {"electron_mass_mₑ": 31, "electron_masses_by_direction_mₑ": {"in the ab plane": 24, "along c": "over 50"}, "electron_density_of_states_mass_mₑ": 27, "effective_density_of_conduction_states_at_300_K_per_cm3": 3.5e+21, "conduction_bottom_at": "L", "distance_to_the_next_conduction_band_of_its_spin_eV": 0.02, "hole_mass_mₑ": 42, "hole_masses_by_direction_mₑ": {"in the ab plane": 43, "along c": 39}, "hole_density_of_states_mass_mₑ": 36, "effective_density_of_valence_states_at_300_K_per_cm3": 5.4e+21, "valence_top_at": "M", "distance_to_the_next_valence_band_of_its_spin_eV": 0.0}, "structure": {"cell": {"a": 5.056, "c": 9.228}, "sites": [["Li", "2c", "1/3", "2/3", 0.25], ["Pd", "2b", 0, 0, 0], ["Ga", "2d", "2/3", "1/3", 0.25], ["F", "12i", 0.0149, 0.3622, 0.6364]], "relaxed_in": "r²SCAN", "starting_structure": "a calculated one from the Materials Project"}, "ground_state": {"method": "r²SCAN", "program": "dft", "energy_above_hull_meV_per_atom": 0, "magnetic_order": "antiferromagnetic"}, "notes_on_the_results": {"notes": ["Electrons, whose edge lies at L: 23.8 mₑ in the ab plane and 72 along c, with a harmonic mean of 30.7. Their density-of-states mass, with all bands and valleys, is 27.0 mₑ. At the edge's own wavevector, the next band of its spin lies 0.10 eV higher. Among the states within 0.1 eV of the edge, that vertical distance falls to about 0.02 eV.", "The gap of these bands, 2.57 eV, is well under HSE06's, 4.39, so their edges may be other states than the real ones, or have other shapes.", "The remaining notes are on the crystal's structure and ground state.", "Without a U, the gap in r²SCAN of a compound with moments on an open d shell can be several times too narrow."]}, "run_times": {"this_property": ["r²SCAN single point with band energies, 5 runs (18 atoms, 256 k-points, spin-polarised): from 12 s (bands at 40 k-points) to 40 s (bands at 320 k-points) on 16 vCPUs (AMD EPYC), summing to 1.9 min.", "BoltzTraP2, band interpolation and Boltzmann transport (18 atoms, 14 bands, 56 irreducible k-points): 7 s on 4 vCPUs (Intel Xeon).", "Together these used 32 vCPU-minutes."]}}